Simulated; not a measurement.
{"formula": "KCdUCl6", "space_group": "P-31c", "property": "electric field gradients and quadrupole couplings", "method": {"name": "r²SCAN+U (U = 1 eV on uranium)", "program": "dft", "known_error": "In our tests on 74 crystals, none a known magnet or with a U, 83 quadrupole couplings lay typically 10% from the measured ones, but small ones can be far off, and in four salts with nearly degenerate d orbitals Fe's Mössbauer splittings were mostly 1.6 to 3 times too large."}, "notes": ["The gradients are for atoms at rest. Vzz is the tensor's principal value of largest size. A coupling is the size of eQVzz/h, for the isotope's tabulated quadrupole moment Q (Stone, IAEA, INDC(NDS)-0833, 2021).", "Spin–orbit coupling is left out, which can move the gradients at and beside U. In our tests it moved some heavy elements' by next to nothing, and Bi's in Bi₂Se₃ by over half.", "The gradients are those of the magnetic state, whose order, uneven filling of the orbitals or slight distortion can give a site a gradient or an asymmetry that the structure's symmetry forbids. Where it makes a site's atoms differ, the largest is given. An NQR line leaves out the hyperfine field of that order, which would split it.", "The remaining notes are on the crystal's structure and ground state.", "The ground state's moments on uranium are the spins alone, without the orbital moments that spin–orbit coupling brings. The real moments on uranium, and their order, may be quite different, or they may vanish.", "In our tests on UO₂, CeO₂ and CeF₃, the gap in r²SCAN+U was about 1 to 3 eV too narrow (against the measured gaps in Chen and Kaltsoyannis, J. Phys. Chem. C 126, 11426, 2022; Lukens et al., Chemical Science, 2023; and Itoh et al., Journal of Luminescence, 2009).", "With spin–orbit coupling a gap in r²SCAN+U is usually too narrow, so it needn't be nearer the real one than the gap without.", "r²SCAN+U can choose the wrong magnetic order, or give one to a crystal that really has none."], "caution": "Some of these results are doubtful; see the notes after them.", "structure": {"cell": {"a": 7.041, "c": 13.439}, "sites": [["K", "2b", 0, 0, 0], ["Cd", "2c", "1/3", "2/3", 0.25], ["U", "2d", "2/3", "1/3", 0.25], ["Cl", "12i", 0.0144, 0.3725, 0.1363]], "relaxed_in": "r²SCAN+U (U = 1 eV on uranium)", "starting_structure": "a calculated one from the Alexandria database"}, "values": {"sites": {"K": {"Vzz_1e21_V_per_m2": -0.142, "asymmetry": 0.0, "isotope": "39K", "quadrupole_coupling_size_MHz": 0.207, "highest_NQR_line_MHz": 0.103}, "Cd": {"Vzz_1e21_V_per_m2": -0.184, "asymmetry": 0.0}, "U": {"Vzz_1e21_V_per_m2": null}, "Cl": {"Vzz_1e21_V_per_m2": -5.4, "asymmetry": 0.91, "Vzz_axis": "at 88° to its shortest bond (to Cd)", "isotope": "35Cl", "quadrupole_coupling_size_MHz": 10.7, "highest_NQR_line_MHz": 6.02}}}, "ground_state": {"method": "r²SCAN+U", "program": "dft", "energy_above_hull_meV_per_atom": 42, "magnetic_order": "ferromagnetic", "kind_of_order_is_decided_in_this_method": false}, "notes_on_the_results": {"notes": ["In 10²¹ V/m², Vzz comes out as +6.46 (asymmetry 0.00) at U. That isn't given as a value, since the f shell may be partly filled, and this calculation can't be relied on for which of its orbitals are filled.", "By Löwdin's projections, Cl's p orbital along the axis of Vzz holds 1.91 electrons, and the two across it 1.83 each on average. These counts move charge from anions to cations, so they compare only between sites with like neighbours, and to about 0.03 electron. In our tests an imbalance of under 0.2 electron followed the gradient poorly.", "Where the asymmetry is near 1, Vzz's sign and axis say little.", "The remaining notes are on the crystal's structure and ground state.", "The magnetic order is undecided, since the lowest states are too close to rank with confidence. The spins lie 7.0 Å or more apart and hardly couple, so they would be paramagnetic at all but the lowest temperatures.", "The electrons with a U may settle in several states, and this is the lowest that a search found in this cell."]}, "run_times": {"this_property": ["r²SCAN+U single point with electric field gradients (18 atoms, 75 k-points, spin-polarised): 30 s on 16 vCPUs (Intel Xeon).", "r²SCAN+U single point (18 atoms, 75 k-points, spin-polarised): 38 s on 16 vCPUs (Intel Xeon).", "Together these used 18 vCPU-minutes."]}}